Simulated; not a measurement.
{"formula": "Al4B6O15", "space_group": "R3", "property": "point defect", "of": {"defect": "F on O's site", "site": ["O", "9b", 0.1748, 0.7979, 0.8999]}, "method": {"name": "HSE06 supercell at one k-point, with the atoms held where r²SCAN left them after a search in PBEsol, and corrected for its size", "program": "VASP 6.6.1, with our DFT code for the band gap and the permittivities, and pydefect 0.10.1 for the correction", "known_error": "Twenty donors' levels were 0.13 eV from measured ones on average, but the eight deeper than 0.1 eV were 0.3 off and the worst 1.2."}, "notes": ["Only the nearest neighbours are listed, so longer bonds may be left out.", "The remaining notes are on the crystal's structure and ground state.", "The gap in r²SCAN is typically 20 to 30% too narrow, by our tests."], "caution": "Some of these results are doubtful; see the notes after them.", "structure": {"cell": {"a": 11.44, "c": 6.48}, "sites": [["Al", "3a", 0, 0, 0], ["Al", "9b", 0.0243, 0.7675, 0.0578], ["B", "9b", 0.185, 0.0422, 0.3136], ["B", "9b", 0.1968, 0.1356, 0.6579], ["O", "9b", 0.0578, 0.155, 0.1805], ["O", "9b", 0.0702, 0.6844, 0.2594], ["O", "9b", 0.1549, 0.1176, 0.8594], ["O", "9b", 0.1622, 0.0274, 0.5254], ["O", "9b", 0.1748, 0.7979, 0.8999]], "relaxed_in": "r²SCAN", "starting_structure": "a calculated one from the Materials Project"}, "values": {"host_band_gap_eV": 7.76, "stable_charges": [1, -1], "transition_levels": [{"charges": "+1/-1", "above_valence_band_eV": 4.93, "below_conduction_band_eV": 2.83}]}, "ground_state": {"method": "r²SCAN", "program": "our DFT code", "energy_above_hull_meV_per_atom": 0, "magnetic_order": "none"}, "notes_on_the_results": {"notes": ["Charges from +1 to −1 were calculated, in a supercell of 100 atoms whose images lie 10.9 Å apart. There, at one mean-value k-point, away from Γ, VASP relaxed 13 defect structures with PBEsol, and then, with r²SCAN, the best at each charge that the defect held. A relaxation stops, often at its first step in the second functional, once it is predicted to gain under 4 meV more in the first or 8 meV in the second, and that gain is counted. One that runs out of steps may have up to 50 meV left. The size correction (after Kumagai and Oba) uses a static permittivity of 5.2 to 6.0 by axis. Of three sites it is on the one that is lowest at a charge of +1, by 0.02 and 0.42 eV in PBEsol. Its other charges were started only there, and on another site its levels may differ. Of the five sites that O has, only three were calculated.", "VASP then ran HSE06 on three of the defect's structures and on the perfect cell, with the atoms held. Those are the states that were stable in r²SCAN or might become so, and the hybrid hasn't tested any other charge. The valence-band top is the perfect cell's highest level, moved by r²SCAN's step from its k-point to the true top, and the gap of 7.8 eV is HSE06's by our DFT code.", "As the Fermi level rises through the gap, the defect's charge goes from +1 to −1. (+1/−1) lies 4.93 eV above the valence-band top and 2.83 eV below the conduction-band bottom. It takes more than one electron at once (negative U), and there the charge 0 lies 0.39 eV higher.", "Counting from the valence-band top, the study from r²SCAN's energies, in the same gap, has (+1/−1) at 4.89 eV.", "At a charge of +1, it has 1 B at 1.46 Å and 1 Al at 2.09 Å, where O had 1 B at 1.37 Å and 2 Al at 1.88 to 1.93 Å (of which 1 Al is now 2.23 Å away). At a charge of −1, it has 2 Al at 1.82 to 1.85 Å, where O had 1 B at 1.37 Å and 2 Al at 1.88 to 1.93 Å (of which 1 B is now 2.68 Å away), and lies 0.3 Å off the site, and one B atom has moved 1.2 Å away from the defect's site.", "HSE06 often makes so wide a gap too narrow, by a few tenths of an eV or, in the widest, by over 2 eV, so levels may lie further from one edge or both than is given, and one just inside the true gap may be missed."]}, "run_times": {"this_property": ["Our DFT code, r²SCAN single point (25 atoms, 54 k-points): 15 s on 4 vCPUs (AMD EPYC).", "Our DFT code, HSE06 single point (25 atoms, 3×3×3 k-mesh): 25 s on 16 vCPUs (AMD EPYC).", "Our DFT code, r²SCAN single point with band energies (25 atoms, 80 k-points, bands at 4 k-points): 16 s on 4 vCPUs (AMD EPYC).", "Our DFT code, r²SCAN DFPT Γ-point phonons, permittivity and Born charges with their ground state (25 atoms, 54 k-points, further k-points of its own for the field's response): 46 s on 16 vCPUs (AMD EPYC).", "pydefect, finite-size charge corrections, 14 runs: 2 to 3 s each on 4 vCPUs, summing to 31 s.", "Its runs, timed or not, include those on the perfect crystal, and the semilocal search for the defect's structures."]}}